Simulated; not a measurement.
{"formula": "Sr5Nb4O15", "space_group": "P-3c1", "property": "Seebeck coefficient against doping and temperature", "of": {"carriers": "holes"}, "method": {"name": "Boltzmann equation at a constant relaxation time, on r²SCAN's bands with spin–orbit coupling", "program": "The DFT code and BoltzTraP2 26.3.1", "known_error": "In our only tests with gaps over 1 eV in r²SCAN, on three oxides and TiCoSb, whose gaps reach 2.2 eV, it fell short of all 14 measured coefficients, typically by a third. Our checks add no k-points between the lines that a note describes, so a value can occasionally be off by several times what they show, above all where many bands cross near an edge, as in a supercell."}, "notes": ["Each mass is that of one parabolic band with as many holes and the same conductivity or Seebeck coefficient.", "The values without an axis are for grains of all orientations side by side.", "While one sign of carrier conducts, the coefficient depends on how the relaxation time changes with energy, and not on its length. The second set of values has scattering in proportion to the density of states, which in doped crystals missed measurements by more, nearly always falling short, and sometimes had the wrong sign.", "Doping only moves the Fermi level in the static crystal's bands, which is crude at 10²¹ per cm³. Phonon drag and polarons are left out, and whether the crystal can be so doped or so heated isn't calculated.", "The remaining notes are on the crystal's structure and ground state.", "In a wide-gap oxide of Ti, V, Nb, Ta, Mo or W, the gap in r²SCAN is typically 0 to 15% below the measured edge of absorption, by our tests."], "caution": "Some of these results are doubtful; see the notes after them.", "structure": {"cell": {"a": 5.671, "c": 22.955}, "sites": [["Sr", "2a", 0, 0, 0.25], ["Sr", "4d", "1/3", "2/3", 0.0297], ["Sr", "4d", "1/3", "2/3", 0.3584], ["Nb", "4c", 0, 0, 0.0906], ["Nb", "4d", "1/3", "2/3", 0.1972], ["O", "6f", 0.4571, 0, 0.25], ["O", "12g", 0.1025, 0.3322, 0.4444], ["O", "12g", 0.12, 0.3321, 0.6539]], "relaxed_in": "r²SCAN", "starting_structure": "a measured one from the Crystallography Open Database"}, "values": {"net_doping_per_cm3": [1e+18, 1e+19, 1e+20, 1e+21], "seebeck_coefficient_microvolt_per_K": {"300 K": [776, 578, 379, 179], "600 K": [820, 622, 423, 224], "900 K": [847, 649, 450, 251]}, "seebeck_coefficient_with_scattering_by_density_of_states_microvolt_per_K": {"300 K": [777, 579, 381, 190], "600 K": [828, 630, 432, 232], "900 K": [847, 649, 450, 250]}, "seebeck_coefficient_by_axis_microvolt_per_K": {"a": {"300 K": [778, 579, 381, 180], "600 K": [820, 622, 423, 223], "900 K": [845, 647, 448, 248]}, "c": {"300 K": [null, null, null, null], "600 K": [null, null, null, null], "900 K": [null, null, null, null]}}, "conductivity_over_relaxation_time_1e18_per_ohm_m_s": {"300 K": [null, null, null, 3.8], "600 K": [0.003, 0.03, 0.3, 2.9], "900 K": [0.0024, 0.024, 0.24, 2.3]}, "conductivity_over_relaxation_time_by_axis_1e18_per_ohm_m_s": {"a": {"300 K": [0.0059, 0.059, 0.58, 5.4], "600 K": [0.0044, 0.044, 0.43, 4.1], "900 K": [0.0035, 0.035, 0.35, 3.3]}, "c": {"300 K": [null, null, null, null], "600 K": [null, null, null, null], "900 K": [null, null, null, null]}}, "fermi_level_below_the_valence_band_top_eV": {"300 K": [-0.19, -0.13, -0.07, 0.0], "600 K": [-0.41, -0.29, -0.17, -0.05], "900 K": [-0.65, -0.47, -0.29, -0.11]}, "conductivity_mass_in_electron_masses": {"300 K": [null, null, null, 7.4], "600 K": [9.3, 9.3, 9.3, 9.8], "900 K": [12, 12, 12, 12]}, "seebeck_mass_in_electron_masses": {"300 K": [8.9, 8.9, 8.8, 8.0], "600 K": [6.3, 6.3, 6.2, 5.9], "900 K": [5.2, 5.2, 5.1, 4.9]}, "highest_power_factor_over_relaxation_time_1e10_W_per_m_K2_s": {"300 K": null, "600 K": 14, "900 K": 15}, "doping_at_that_power_factor_per_cm3": {"300 K": null, "600 K": 1e+21, "900 K": 1e+21}, "seebeck_coefficient_at_that_power_factor_microvolt_per_K": {"300 K": null, "600 K": 224, "900 K": 251}, "gap_of_these_bands_eV": 3.4}, "ground_state": {"method": "r²SCAN", "program": "dft", "energy_above_hull_meV_per_atom": 0, "magnetic_order": "none"}, "notes_on_the_results": {"notes": ["The holes are so heavy that they may hop rather than move in bands, which the calculation assumes.", "The bands have a gap of 3.40 eV, against a gap of 3.42 eV without spin–orbit coupling.", "The sums count the calculated bands' states within 1.2 eV of the band edges, with BoltzTraP2's limit on the Fermi function's argument (fd._FD_XMAX) set to 60. For the second set, our script finds the mean squared velocity at each energy in bins of 0.005 meV, on up to eight randomly shifted k-meshes.", "BoltzTraP2 interpolated the bands from 116 k-points that symmetry leaves distinct, and misses further points near the edges by about 3 meV. The crystal's lattice planes lie up to 23.0 Å apart, so each k-point near a band edge was put on a line of 16 across the zone, at right angles to those planes. As a check, the sums were repeated with lines of half as many, and with a Fourier series that is smoother from one line to the next, each time with other random shifts. That changes the given tables of Seebeck coefficients and conductivities by 5% or less, with a coefficient's size taken as at least 86 μV/K and at most 500. Any that it changes by over 5%, or doesn't give, is null, as is an axis's coefficient wherever its conductivity is. So is any mass or power factor that rests on one, or itself changes by over 10%, or whose best doping isn't settled.", "The highest power factor is sought among the dopings of 10¹⁷ to 10²¹ per cm³ that give the coefficient the carriers' own sign, and leave the Fermi level within 0.5 eV of the gap. At 600 and 900 K it is still rising at one of those limits."]}, "run_times": {"this_property": ["r²SCAN+SOC single point with band energies, 2 runs (48 atoms, 16 k-points): 40 s (bands at 16 k-points) and 76 s (bands at 37 k-points) on 16 vCPUs (AMD EPYC).", "r²SCAN+SOC single point with band energies (48 atoms, 16 k-points, bands at 101 k-points): 10 min on 16 vCPUs (Intel Xeon).", "BoltzTraP2, band interpolation and Boltzmann transport, 3 runs (48 atoms, 47 bands): from 40 s (60 irreducible k-points) to 2.3 min (116 irreducible k-points) on 4 vCPUs (AMD EPYC), summing to 4.4 min.", "Together these used 3.6 vCPU-hours."]}}